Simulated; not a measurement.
{"formula": "Ba2AuZn7", "space_group": "P-4m2", "property": "Bader charges", "method": {"name": "r²SCAN, with Bader's analysis of the density", "program": "our DFT code", "known_error": "In our tests on over 100 crystals, our DFT code's and VASP's mean charges of an element differed by 0.01 e in the median, and by about 0.3 e at most, in perchlorates, where our DFT code's match a calculation with all the electrons."}, "notes": ["Sites are numbered by element in the order of the structure's list, and are given only where an element's atoms differ by 0.05 e or more.", "A Bader charge is not an oxidation state: in a salt it's usually smaller, and in an alloy it also counts how the atoms share the space.", "Our own script averages the atoms' charges, and gives any maximum of the density on a bond between two like atoms of a non-metal or metalloid to those atoms.", "Electrons between the atoms, as in an electride, count as an atom's unless the density has a maximum there.", "The values leave out spin–orbit coupling."], "structure": {"cell": {"a": 4.534, "c": 10.752}, "sites": [["Ba", "2g", 0, 0.5, 0.2494], ["Au", "1a", 0, 0, 0], ["Zn", "1b", 0.5, 0.5, 0], ["Zn", "1c", 0.5, 0.5, 0.5], ["Zn", "1d", 0, 0, 0.5], ["Zn", "2g", 0, 0.5, 0.6188], ["Zn", "2g", 0, 0.5, 0.8775]], "relaxed_in": "r²SCAN", "starting_structure": "a calculated one from the Alexandria database"}, "values": {"mean_charges_e": {"Ba": 1.25, "Au": -0.91, "Zn": -0.23}, "charges_of_unlike_sites_e": {"Zn1": -0.14, "Zn2": -0.23, "Zn3": -0.25, "Zn4": -0.38, "Zn5": -0.11}, "mean_basin_volumes_Å3": {"Ba": 26.6, "Au": 26.6, "Zn": 20.2}}, "ground_state": {"method": "r²SCAN", "program": "our DFT code", "energy_above_hull_meV_per_atom": 81, "magnetic_order": "none"}, "run_times": {"this_property": ["Our DFT code, r²SCAN single point with Bader charges (10 atoms, 384 k-points): 35 s on 4 vCPUs (AMD EPYC)."]}}